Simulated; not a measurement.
{"step": "SiHN(C(CH3)(NCH3))(CH3)* → Me-amd* + SiH*", "abbreviations": {"Me-amd": "N,N'-dimethylacetamidinate, C4H9N2"}, "face": "CsCl-type RuSi(110)", "about": "Part of a network of reactions for the thermal atomic layer deposition of RuSi on itself. The slab was cut from the crystal at rev-vdW-DF2's lattice (a = 2.931 Å), and is 6.3 Å thick, with its lowest 50% of atoms held and Ru and Si outermost. In rev-vdW-DF2 it had the lowest surface energy of 8 endings of 5 low-index faces that aren't polar, each in its smallest cell, at chemical potentials midway between those of the film's equilibria with its two neighbouring solids. In rev-vdW-DF2's tests of this slab with Cl, CO and an adatom, a finer k-mesh than the energies' moved an energy of adsorption by up to 0.03 eV (1.5%), a wider cell (where the site was the same) by 0.02 eV (1.1%), and more held layers by 0.04 eV (2.2%), where the percentages are of those energies' mean size. The film is taken to be this form of the crystal, though it may grow in another, or be amorphous.", "method": "Plane-wave PAW DFT in our DFT code. rev-vdW-DF2 made the structures and vibrations, from starts that learned potentials proposed, and r²SCAN+rVV10, optB88-vdW and RPBE are single points on those structures. optB88-vdW is close kin to rev-vdW-DF2, so their agreement shows little, and RPBE has no dispersion, so it binds large fragments too weakly. A star marks what is adsorbed. Each fragment is alone in its cell on a clean face, where a film that grows is crowded and rough. Energies are electronic, with no zero-point energy unless they say so. The slab is Ru32Si32, with its lowest 32 atoms held, in a cell of 0.97 nm² by 25 Å, with a dipole correction. Its k-mesh is 2×2 shifted for structures and 3×3 for energies, which are extrapolated from a Gaussian smearing of 0.2 eV. Each energy had a search for lower electronic states. rev-vdW-DF2's also tested for a magnet, and the other methods have spin only where it found one. Wavenumbers are with the slab held still, so by the reduced mass the stretch of a bond to one of its atoms is too low, by up to about half where that atom is much the lighter. Reactants and products are each at their lowest found, and apart, from runs that aren't among those timed here. Atoms count as bonded within 1.22 times the sum of their covalent radii plus 0.1 Å, and hollows of different stacking aren't told apart.", "search": "The learned potential PET-MAD began 18 scans and 40 guesses with the bonds half made, and refined the lowest, which it also tried at 24 other places. Another learned potential climbed from 32 copies of the lowest tops. DFT tried 1 of the lowest paths, and a lower one may exist. Moves between sites and conformers are taken to be faster than the step. One calculator jumped between all these structures, which is the likely cause of any warning on its trajectory's energy.", "known_errors": ["Against 15 barriers of small molecules on Ru, Rh, Ir and NiAl, derived from measurements (three are those of functionals that match molecular beams, one of them RPBE), the mean absolute error was 0.41 eV (46% of the mean size) in rev-vdW-DF2, 0.50 (55%) in r²SCAN+rVV10, 0.35 (39%) in optB88-vdW and 0.16 (18%) in RPBE. On average rev-vdW-DF2 put the 7 from the gas 0.56 eV (77%) too low, the 5 splittings on the surface 0.29 eV (31%) too low and the 3 recombinations 0.28 eV (22%) too high. In rev-vdW-DF2, 29 differences between them of over 0.2 eV (0.87 on average) were 58% off, and 86% had the right sign. So rev-vdW-DF2 missed our pass mark (0.2 eV and 25%, with differences under 50% off and 85% right in sign). RPBE met it. Trends between faces are barely tested. No measured case had a halogen, a precursor or a large ligand, or was on Mo or a silicide.", "A random 162 steps were searched again on PET-MAD alone, about three times as hard and from another seed. In rev-vdW-DF2 its top was over 0.1 eV lower (about 14% of a typical barrier) in 24, and that much higher in 11. Only 10 of the lower ones were converged saddles that lead to the products, and those were at most 0.5 eV lower.", "As a test of the program alone, VASP made r²SCAN+rVV10 single points on the same structures for 1099 steps of smaller fragments without spin. Its barriers differed from our DFT code's by a mean 0.004 eV (0.6% of their mean size), and by at most 0.03."], "outcome": "The top is a saddle that was converged on DFT's forces, with a negative curvature along its mode. DFT relaxations from its two sides gave the structures before and after it. Those could stop at 0.05 eV/Å, so either may be a shelf and no true minimum.", "top_above_the_reactants_eV": {"rev-vdW-DF2": 0.48, "r²SCAN+rVV10": 0.48, "optB88-vdW": 0.55, "RPBE": 0.66, "range": "0.18 eV, 33% of their mean size (0.07 eV without RPBE)"}, "reaction_energy_eV": {"rev-vdW-DF2": 0.25, "r²SCAN+rVV10": 0.19, "optB88-vdW": 0.43, "RPBE": 0.45, "range": "0.26 eV, 79% of their mean size (0.24 eV without RPBE)", "signs": "agree"}, "rates": {"about": "By transition-state theory, at kT/h over the highest in free energy of the top and the two sides, with no tunnelling, diffusion or count of equivalent paths. Where two fragments meet, a constant is per site, and is to be multiplied by both coverages. The adsorbate's atoms vibrate harmonically on a rigid slab, with imaginary modes and those under 50 cm⁻¹ raised to that, which understates the entropy of what is loosely bound.", "°C": [200, 300, 400], "forward": {"rev-vdW-DF2_zero_point_change_to_the_top_eV": -0.03, "rev-vdW-DF2_prefactor_over_the_top_at_300_°C_per_s": "2.3e+12", "log10_rate_constant_per_s": {"rev-vdW-DF2": [7.6, 8.4, 9.0], "r²SCAN+rVV10": [7.6, 8.4, 9.0], "optB88-vdW": [6.8, 7.8, 8.5], "RPBE": [5.7, 6.9, 7.7], "range": [1.9, 1.5, 1.3], "range_without_RPBE": [0.8, 0.6, 0.5]}}, "backward": {"rev-vdW-DF2_zero_point_change_to_the_top_eV": 0.01, "rev-vdW-DF2_prefactor_over_the_top_at_300_°C_per_s": "1.7e+12", "log10_rate_constant_per_s": {"rev-vdW-DF2": [9.7, 10.1, 10.4], "r²SCAN+rVV10": [9.1, 9.6, 10.0], "optB88-vdW": [10.9, 11.1, 11.3], "RPBE": [9.9, 10.3, 10.6], "range": [1.8, 1.5, 1.3], "range_without_RPBE": [1.8, 1.5, 1.3]}}}, "in_rev-vdW-DF2": {"apart": {"SiHN(C(CH3)(NCH3))(CH3)*": "N to 1 Si; Si to 2 Ru and 1 Si", "Me-amd*": "N to 1 Ru (×2)", "SiH*": "Si to 2 Ru and 1 Si"}, "along_the_path": {"before": {"eV_against_the_top_on_the_structures_mesh": -0.35, "parting_N11–Si16_Å": 1.92, "bonded": "N to 1 Ru; N to 1 Si; Si to 2 Ru and 1 Si"}, "top": {"eV_against_the_top_on_the_structures_mesh": 0.0, "parting_N11–Si16_Å": 2.71, "bonded": "N to 1 Ru; N to 1 Si; Si to 2 Ru and 2 Si"}, "after": {"eV_against_the_top_on_the_structures_mesh": -0.04, "parting_N11–Si16_Å": 3.19, "bonded": "N to 1 Ru; N to 1 Si; Si to 2 Ru and 2 Si"}}, "at_the_top": {"bonds_to_the_slab_Å": {"N5–Ru(s)": [2.18], "N11–Si(s)": [1.87], "Si16–Ru(s)": [2.3, 2.33], "Si16–Si(s)": [2.62, 2.72]}, "own_bonds_Å": {"C1–N5": 1.46, "N5–C6": 1.31, "C6–C7": 1.51, "C6–N11": 1.37, "N11–C12": 1.47, "Si16–H17": 1.51}, "bader_charge_e": -0.2, "bader_charges_e": {"C1": 0.32, "N5": -1.1, "C6": 1.01, "C7": 0.02, "N11": -1.37, "C12": 0.31, "Si16": 1.07}, "work_function_eV": {"clean": 5.14, "with_it": 3.58}, "d_band_centre_of_the_bonded_atoms_when_clean_eV": -1.33, "largest_move_of_a_slab_atom_Å": 0.59, "wavenumbers_cm-1": "47i 61 81 114 129 144 165 187 224 247 252 275 327 376 389 441 474 518 545 571 626 807 952 1002 1019 1078 1089 1102 1119 1144 1309 1352 1376 1407 1410 1421 1425 1445 1448 1465 1534 2021 2867 2923 2953 2962 2984 3015 3020 3028 3081", "structure_Å": "C1 0.00 0.00 2.82; H2 -0.85 -0.58 2.41; H3 -0.09 0.03 3.92; H4 0.92 -0.54 2.56; N5 0.04 1.32 2.20; C6 -0.14 2.38 2.96; C7 -0.34 2.28 4.45; H8 -0.56 3.25 4.89; H9 -1.18 1.60 4.68; H10 0.56 1.87 4.95; N11 -0.19 3.63 2.40; C12 0.35 4.75 3.19; H13 -0.30 5.01 4.04; H14 1.36 4.53 3.55; H15 0.40 5.64 2.55; Si16 -2.48 4.92 1.71; H17 -2.68 5.09 3.20; Ru(s) 0.22 1.34 0.03; Si(s) -0.33 3.74 0.53; Si(s) -4.03 6.09 -0.05; Ru(s) -1.37 5.96 -0.05; Ru(s) -3.07 3.63 -0.09"}}, "run_times": ["a search for a fragment's poses with the learned potential PET-MAD (81 atoms): 592 s on 16 vCPUs (Intel Xeon).", "a search for a step's saddles with the learned potential PET-MAD (81 atoms): 401 s on 16 vCPUs (AMD EPYC).", "rev-vdW-DF2 search for a saddle and its ends in our DFT code, with the learned potential PET-MAD choosing the steps (81 atoms): 314 s on 16 vCPUs (Intel Xeon).", "rev-vdW-DF2 relaxation of a slab in our DFT code (64 atoms): 22 s on 16 vCPUs (AMD EPYC).", "rev-vdW-DF2 single point on a slab in our DFT code, with a search for lower electronic states, 3 runs (64 to 81 atoms): 13 to 378 s each on 16 vCPUs (AMD EPYC, Intel Xeon).", "r²SCAN+rVV10 single point on a slab in our DFT code, with a search for lower electronic states, 2 runs (64 to 81 atoms): 79 to 170 s each on 16 vCPUs (AMD EPYC, Intel Xeon).", "optB88-vdW single point on a slab in our DFT code, with a search for lower electronic states, 2 runs (64 to 81 atoms): 22 to 31 s each on 16 vCPUs (AMD EPYC).", "RPBE single point on a slab in our DFT code, with a search for lower electronic states, 2 runs (64 to 81 atoms): 19 to 88 s each on 16 vCPUs (AMD EPYC, Intel Xeon).", "searches for saddles and their ends with a learned potential, and not DFT (81 atoms): 27 s on one shared H100.", "rev-vdW-DF2 force constants of an adsorbate by finite differences in our DFT code, 3 runs (81 atoms): 475 to 729 s each on 16 vCPUs (AMD EPYC, Intel Xeon)."]}